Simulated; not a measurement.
{"formula": "SrPbTeO6", "space_group": "P-31c", "property": "effective masses", "method": {"name": "r²SCAN without spin–orbit coupling or phonons, as the bare bands' conductivity masses, averaged over each edge's carriers at 300 K", "program": "The DFT code and BoltzTraP2 26.3.1", "known_error": "We have no test on bands as narrow as its holes', whose masses depend strongly on the functional, and whose real carriers often hop as small polarons, while in our tests the electrons' masses of 12 semiconductors were 8% off HSE06's."}, "notes": ["A carrier's mass is the harmonic mean over directions.", "The distance to the next band is the least at one k-point, among the states within 0.1 eV of the edge.", "Spin–orbit coupling on its heavy atoms can change the masses markedly.", "Coordinates of k are in the reciprocal axes of the conventional cell.", "The remaining notes are on the crystal's structure and ground state.", "The gap in r²SCAN is typically 20 to 30% too narrow, by our tests."], "values": {"electron_mass_mₑ": 0.47, "electron_masses_by_direction_mₑ": {"in the ab plane": 0.4, "along c": 0.67}, "electron_density_of_states_mass_mₑ": 0.46, "effective_density_of_conduction_states_at_300_K_per_cm3": 7.9e+18, "conduction_bottom_at": "Γ", "distance_to_the_next_conduction_band_eV": 0.57, "hole_mass_mₑ": 6.7, "hole_masses_by_direction_mₑ": {"in the ab plane": 7.7, "along c": 5.2}, "hole_density_of_states_mass_mₑ": 9.4, "effective_density_of_valence_states_at_300_K_per_cm3": 7.2e+20, "valence_top_at": "near k = (0.34, 0.32, 0.5)", "distance_to_the_next_valence_band_eV": 0.0}, "structure": {"cell": {"a": 5.466, "c": 10.595}, "sites": [["Sr", "2b", 0, 0, 0], ["Pb", "2c", "1/3", "2/3", 0.25], ["Te", "2d", "2/3", "1/3", 0.25], ["O", "12i", 0.0326, 0.3882, 0.6447]], "relaxed_in": "r²SCAN", "starting_structure": "a calculated one from the Alexandria database"}, "ground_state": {"method": "r²SCAN", "program": "dft", "energy_above_hull_meV_per_atom": 0, "magnetic_order": "none"}, "run_times": {"this_property": ["r²SCAN single point with band energies, 2 runs (18 atoms, 48 k-points): 13 s (bands at 1 k-point) and 27 s (bands at 35 k-points) on 4 vCPUs (Intel Xeon).", "r²SCAN single point with band energies, 4 runs (18 atoms, 48 k-points): from 16 s to 45 s (both of those: bands at 320 k-points) on 16 vCPUs (Intel Xeon), summing to 2.1 min.", "BoltzTraP2, band interpolation and Boltzmann transport (18 atoms, 8 bands, 304 irreducible k-points): 6 s on 4 vCPUs (AMD EPYC).", "Together these used 36 vCPU-minutes."]}}